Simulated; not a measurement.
{"formula": "LiNdGeO4", "space_group": "Pbcn", "property": "electric field gradients and quadrupole couplings", "method": {"name": "r²SCAN", "program": "our DFT code", "known_error": "In our tests on 74 crystals, 83 quadrupole couplings of various elements lay typically 10% from the measured ones, and within 25% four times in five, though small ones can be far off."}, "notes": ["The gradients are for atoms at rest. Vzz is the tensor's principal value of largest size. A coupling is the size of eQVzz/h, for the isotope's tabulated quadrupole moment Q (Stone, IAEA, INDC(NDS)-0833, 2021). A site's number counts its element's sites in the structure's order.", "Any hyperfine field from the 4f moments of Nd is left out.", "The remaining notes are on the crystal's structure and ground state.", "Nd is calculated as trivalent, with its 4f electrons held in the core, so their moment and levels are left out. Its PAW file is pslibrary's, regenerated with an added f projector that was set by agreement with VASP.", "The gap in r²SCAN is usually too narrow, but the 4f levels that are left out, above all Pr's and Tb's, can really lie inside a wide gap, and make the real one narrower still."], "structure": {"cell": {"a": 5.105, "b": 11.95, "c": 5.403}, "sites": [["Li", "4c", 0, 0.2334, 0.25], ["Nd", "4c", 0, 0.887, 0.25], ["Ge", "4c", 0, 0.611, 0.25], ["O", "8d", 0.1755, 0.2973, 0.5473], ["O", "8d", 0.2506, 0.0431, 0.4136]], "relaxed_in": "r²SCAN", "starting_structure": "a measured one from the Crystallography Open Database"}, "values": {"sites": {"Li": {"Vzz_1e21_V_per_m2": 0.27, "asymmetry": 0.43, "Vzz_axis": "along b", "isotope": "7Li", "quadrupole_coupling_size_MHz": 0.263, "highest_NQR_line_MHz": 0.135}, "Nd": {"Vzz_1e21_V_per_m2": null}, "Ge": {"Vzz_1e21_V_per_m2": -6.37, "asymmetry": 0.01, "isotope": "73Ge", "quadrupole_coupling_size_MHz": 30.2, "highest_NQR_line_MHz": 5.03}, "O1": {"Vzz_1e21_V_per_m2": 7.22, "asymmetry": 0.32, "isotope": "17O", "quadrupole_coupling_size_MHz": 4.47, "highest_NQR_line_MHz": 1.32}, "O2": {"Vzz_1e21_V_per_m2": 9.21, "asymmetry": 0.22, "isotope": "17O", "quadrupole_coupling_size_MHz": 5.7, "highest_NQR_line_MHz": 1.69}}}, "ground_state": {"method": "r²SCAN", "program": "our DFT code", "energy_above_hull_meV_per_atom": 0, "magnetic_order_without_4f_moments": "none"}, "notes_on_the_results": {"notes": ["In 10²¹ V/m², Vzz comes out as +8.13 (asymmetry 0.16) at Nd. That isn't given as a value, since the 4f electrons are frozen as a round shell, which leaves out their own gradient."]}, "run_times": {"this_property": ["Our DFT code, r²SCAN single point with electric field gradients (28 atoms, 120 k-points): 10 s on 16 vCPUs (AMD EPYC)."]}}